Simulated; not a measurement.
{"formula": "BaPt2P3", "space_group": "P2_1/c", "property": "band gap", "method": {"name": "HSE06, without phonons or spin–orbit coupling, but for the values that name the coupling", "program": "dft", "known_error": "In our tests on nine compounds of Pd, Pt or Ir without moments, none an oxide, fluoride or chloride, HSE06 missed the measured gap by 0.3 eV on average, either way."}, "notes": ["HSE06's band edges were sought on its k-mesh, at points where the ground state's bands lie at or near their edges, and where its own levels pointed to a narrower gap. So a place that symmetry doesn't fix is usually taken from those bands, and is only rough.", "The change that spin–orbit coupling makes to the gap is from HSE06 made self-consistent with it.", "Coordinates of k are in the reciprocal axes of the conventional cell."], "structure": {"cell": {"a": 8.365, "b": 5.802, "c": 11.7, "beta": 106.78}, "sites": [["Ba", "4e", 0.2403, 0.0861, 0.3521], ["Pt", "2a", 0, 0, 0], ["Pt", "2b", 0.5, 0, 0], ["Pt", "4e", 0.3384, 0.5161, 0.1613], ["P", "4e", 0.0693, 0.1207, 0.5699], ["P", "4e", 0.2757, 0.6158, 0.5829], ["P", "4e", 0.4551, 0.1522, 0.1746]], "relaxed_in": "r²SCAN", "starting_structure": "a calculated one from the Materials Project"}, "values": {"band_gap_eV": 0.47, "gap_type": "indirect", "valence_top_at": "zone-boundary point k = (0.5, 0, 0)", "conduction_bottom_at": "near k = (0.5, 0.44, 0)", "least_direct_gap_eV": 0.87, "least_direct_gap_at": "near k = (0.17, 0.48, 0.05)", "band_gap_with_spin_orbit_eV": 0.46, "least_direct_gap_with_spin_orbit_eV": 0.88}, "ground_state": {"method": "r²SCAN", "program": "dft", "energy_above_hull_meV_per_atom": 0, "band_gap_eV": 0.18, "band_gap_with_spin_orbit_eV": 0.17, "magnetic_order": "none"}, "run_times": {"this_property": ["HSE06 single point with band energies, 3 runs (24 atoms, 36 k-points): from 47 s (bands at 6 k-points) to 79 s (bands at 15 k-points) on 32 vCPUs (AMD EPYC), summing to 3.2 min.", "HSE06 single point with band energies (24 atoms, 9 k-points, bands at 3 k-points): 29 s on 16 vCPUs (AMD EPYC).", "HSE06+SOC single point with band energies (24 atoms, 9 k-points, bands at 3 k-points): 2.4 min on 32 vCPUs (AMD EPYC).", "Together these used 3.1 vCPU-hours."]}}